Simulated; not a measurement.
{"film": "TiSi2", "face": "C49-TiSi₂(021)", "precursor": "Ti(N(CH3)2)2Cl2", "co_reactants": ["SiCl4", "H2"], "about": "A calculated cycle of thermal atomic layer deposition (ALD), in growth on one face of the film itself, so it says nothing of nucleation on another material. Its values are calculated, and use a measurement only where they say so. The precursor and the process may never have been tried, and volatility wasn't calculated. * marks an adsorbed species, (g) a gas and (s) a solid. Formulas show which atoms are joined, and no multiple bonds.", "caveat": "In rev-vdW-DF2's tests of this slab with Cl, CO and an adatom, a finer k-mesh than the energies' moved an energy of adsorption by up to 0.010 eV (0.7%), a wider cell (where the site was the same) by 0.01 eV (0.8%), and more held layers by 0.04 eV (3.3%), where the percentages are of those energies' mean size. By rev-vdW-DF2's static energies this ending would take up more Si even at the film's Si-poor limit, so a lone fragment here binds to a face that would probably be partly covered. The solid TiSi2 of a cycle's reactions is the usual form, against which this one's static energy is -0.015 eV an atom in rev-vdW-DF2. The film is taken to be this form of the crystal, though it may grow in another, or be amorphous.", "series": ["Thermal ALD on C49-TiSi₂(021) with SiCl4 and then H2, in which the metal's precursor changes", "Thermal ALD on C49-TiSi₂(021) from Ti(N(CH3)2)2Cl2, in which the co-reactant changes", "Thermal ALD from Ti(N(CH3)2)2Cl2 and SiCl4 and then H2, in which the film or its face changes"], "conditions": "Ti(N(CH3)2)2Cl2 at 10 Pa for 2 s, then SiCl4 at 100 Pa for 10 s, then H2 at 100 Pa for 10 s, each followed by 5 s in vacuum.", "method": {"slab": "The slab was cut from the crystal at rev-vdW-DF2's lattice (a = 3.537, b = 13.585, c = 3.572 Å), and is 8.6 Å thick, with its lowest 56% of atoms held and Si outermost. In rev-vdW-DF2 it had the lowest surface energy, by only 0.1%, of 34 endings of 9 low-index faces that aren't polar, each in its smallest cell, at chemical potentials midway between those of the film's equilibria with its two neighbouring solids.", "dft": "Plane-wave PAW DFT in our DFT code. Each adsorbed fragment and each step was calculated alone on a slab about 11 to 14 Å wide. Learned potentials proposed poses and paths, and rev-vdW-DF2 gave the structures and the adsorbates' harmonic vibrations. r²SCAN+rVV10, optB88-vdW and RPBE are single points on those. optB88-vdW is close kin to rev-vdW-DF2, so their agreement shows little. RPBE has no dispersion, and can leave a molecule unbound on those structures, which acts as a false barrier to its landing, so its kinetics means little for bulky precursors.", "network": "The steps were listed by rule: the loss of each ligand, the scissions of small fragments, chosen transfers of H and of ligands, and the ways to volatile products. A step outside that list may be faster. A metal complex or silane that any of our cycles doses is taken only in the pose in which it lands, even where a step makes it on the face. Some have a form that is lower by 0.2 to about 2 eV, so such a step can be far too slow. A larger ligand breaks down only by the one or two routes that a rough search with the learned potential PET-MAD found easiest, and takes H in one order. That choice matters: for one Ru precursor, adding other cycles' carbon fragments cut the growth 7 to 600 times, and the precursor's own deposition thousands of times.", "rates": "Harmonic transition-state theory, on the adsorbates' own modes less a saddle's lowest, with those under 50 cm⁻¹ raised to that, and ideal gases with their full entropy. There's no tunnelling, and equivalent paths count once. Diffusion and a molecule's landing in its adsorbed state are assumed to have no barrier. An atom joins or leaves a solid, with no barrier, as a bare adatom. On a flat face a lone one usually lies well above the solid, so the last ligand may leave more easily at a real step or island. A metal atom can also do so with one of the face's O, as at a kink, and in a further run with one halogen. Either can give etching, which may or may not be real. Where DFT's layers of a compound film's own elements, or of Al or Zn, gather into islands, atoms also pass straight between those and the solids, which can speed etching as well as growth, though a step's values are a lone adatom's. Other atoms first have to leave theirs.", "simulation": "Our own mean-field rate equations, with 15 sites a nm² and nothing fitted to measurements, ran from the clean face for up to 100 cycles. Residues can go on building up for thousands, so even a growth that isn't marked as still changing may later fall, or stop. By-products never return, one with a metal, Si or B but no C or H leaves no faster than its vapour pressure in that functional allows (where it isn't also a reactant, and the calculated solids and 100 Pa of O2 can make it up; RPBE's is often many powers of ten above the others', and can give false etching), and the face keeps its structure. In a cycle, residues stay on top and block the face, and a solid that their chemical potentials favour is only noted. The precursor was also run by itself, on the steps that all its cycles on this face share, and once more with its metal's carbides, nitrides, oxides and phosphides free to grow and one atomic layer of the film within reach. Any carbon of its own can also become graphite, with no barrier, in a third such run, and in no other. In those three its own O, and its N except on a nitride, are crowded as its other fragments are. No other solid has a surface of its own, so the model can miss the growth of an oxide that ends a real window. The cycles ended sooner only where they repeated exactly, or were very slow to integrate. Any others are marked as still changing if their deposit varied by over 5% plus 0.005 atoms a nm² in the last 30, unless they swing. A swing's mean can depend on the time steps. The metal and each calculated compound of the film's two elements can grow, with no barrier to nucleation or to mixing, though a bare metal atom reaches a compound only through its pure solid, and one atomic layer of the earlier film can react in each cycle, or in the whole of a reactant's run by itself. Many windows rest on that depth. Si or B that nothing takes up stays adsorbed, so its dose limits itself by assumption. Bare foreign adatoms that are under 1e-20 a site name no solid, unless the face also holds islands of them, or bare carbon chains.", "crowding": "A fragment's binding weakens as in DFT's layers of it, or of one with the same two or more atoms other than H, and steeply beyond the densest, which a small cell can make too sharp for a large ligand. Any other, and NH3, is raised by the layer's spreading pressure times its van der Waals footprint, and if it's volatile by at most its binding. Any attraction in DFT's layers is left out, unless single atoms gather into islands. A gas with a calculated vapour pressure counts as volatile above 1e-4 Pa, a sharp switch that can itself start or stop the growth. Only this cycle's own layers lend their curves, so another cycle on this face may crowd the same fragment differently. A molecule that may lie on top of the layer takes almost no room, so one that evaporates slowly can pile up past a layer. A metal complex's saddle is raised as its reactants are, and any other by the mean of its two sides. There are no hydrogen bonds between unlike species, so NH3 and H2O are hindered too much. In 5678 of our rev-vdW-DF2 calculations of a fragment or a saddle in a layer of another, made after this rule was chosen, the mean rise was 0.52 eV, and 0.80 eV by this rule, whose mean error was 0.50 eV (77% of the rises' mean size). 40% of those layers were of O, CO, Cl or F, and 75% on pure metals. A full layer can jam, since a step's products need their whole size in it, which can give a false lack of growth. Growth can be very sensitive to those sizes: making one residue 7% smaller cut one cycle's a hundredfold, and giving fragments that differ only in H their own sizes, in place of one, moved some onsets by over 200 K, in several functionals alike. The model also assumes that H crowds only H, that bare metal atoms crowd only each other, that a co-reactant's own O, N, halogen, Si, B, Al or Zn species crowd only each other (but for O beside a halide or oxide precursor), and that all the rest crowd each other. In DFT's layers those groups do crowd each other. The assumption stands in for a real layer's defects and for reactions on top of it, so the groups' amounts can add up to more than a real face holds. One further run has a single group. Where a layer was calculated in two cells, and its lone fragment binds more strongly in the wider one than in the narrower, that gain is left out, as is any smaller repulsion."}, "checks_against_measurements": ["This model missed our pass mark against published processes (70% of each outcome right, and temperatures within 50 K, better than guessing their median and 75% in order). So did an earlier version, whose cases guided its changes. It ran at its own doses, on flat faces, and is fitted to no case, but wasn't built blind to any. Growth counted, self-limited or not, at any temperature that the paper tried, unless one foreign solid stayed favoured. The figures are rev-vdW-DF2's. Its new cases are too few for a pass. Of 6 processes that grew the metal, it grew it in 3, but all of those are just old cases with one more dose. In 6 that grew an oxide or a nitride, it grew no metal, but nothing else either. For 7 precursors, its temperatures of decomposition were a mean 219 K from the published ones (42% of the absolute temperature; +162 K with its sign), or 120 K (23%; +40 K) if their carbon can become graphite, against 85 K for guessing their median. Many of the published ones are only upper bounds, and one is disputed. On the old cases, which are no test of the changes, it grew the metal in 19 of the 24 that did (RPBE in 4, and rev-vdW-DF2 in 2 if every adsorbate crowds every other), and wrongly in 3 of the 11 that didn't. It was off by 78 K (16%; +58 K) in 18 lowest reported temperatures of growth, against 47 K for guessing, and by 267 K (50%; +255 K) in 8 of decomposition, or 126 K (24%; +37 K) with graphite, against 86 K. Temperatures outside 50 to 650 °C count as those ends, and without graphite 9 of the 15 precursors didn't decompose below 650 °C. Most of the processes that grew the metal burn the ligands of Ru, Rh or Ir, and none confirms the model's growth from a chloride, or of a silicide or an aluminide.", "The model also missed our pass mark on published processes for Co, Cu, Ni, Pt, W and four nitrides, with no silicide or aluminide among them. They were listed beforehand, but the model was then changed after runs on closely related cycles, and a few weren't calculated. In rev-vdW-DF2 it grew the metal in 13 of 15 that did (7 if every adsorbate crowds every other, and 4 in RPBE), though two of those were only a Cu precursor's own decomposition. The count stayed at 13 until more of nitrogen's steps were added, which made it 14, but that came after these results had been seen, so the gain is no test. It grew the metal in just 2 of 12 more that had been set aside as poorer tests. It grew a conducting nitride in 2 of 10 that did, and only from 450 °C. Of 28 that gave an oxide, another nitride or nothing, it wrongly grew the conductor in 11 (4 with that crowding), and nothing in 14. With O₂ or O₃ as the only co-reactant, all 12 processes of Co, Cu, Ni and W really gave oxides, but it gave the metal in 7. It was off by a mean 122 K (23% of the absolute temperature; +89 K with its sign) in 11 lowest reported temperatures of growth, most of all on the nitrides, against 79 K for guessing their median. In 11 temperatures of decomposition, many only bounds and none on Cu or Ni, it was off by 264 K (51%; +264 K), or 135 K (26%; +84 K) with graphite, against 66 K. Those figures count as 650 °C the 2 that didn't grow below that, and the 7 that didn't decompose (1 with graphite).", "Against the tabulated enthalpies of 26 whole reactions of 12 precursors (halides, carbonyls and RuO₄), for each molecule of precursor, the mean absolute error was 1.57 eV (47% of the mean size) in rev-vdW-DF2, 1.59 (47%) in r²SCAN+rVV10, 1.94 (57%) in optB88-vdW and 1.76 (52%) in RPBE. Every one was too far uphill in every method, so the methods' spread doesn't show this error. VASP repeated three of them in all but RPBE, and was a further 0.05 to 0.36 eV uphill (2% to 13% of the error). In rev-vdW-DF2, 93 differences between them of over 0.3 eV (5.1 on average) were 15% off, and 95% had the right sign. So rev-vdW-DF2 missed our pass mark (0.5 eV and 15%). For 3 that burn two precursors' ligands, the mean absolute error was 5.53 eV (8.9% of the mean size) in rev-vdW-DF2, 4.46 (7.1%) in r²SCAN+rVV10, 5.67 (9.1%) in optB88-vdW and 4.88 (7.8%) in RPBE. So rev-vdW-DF2 missed our pass mark (the same).", "Against 15 barriers of small molecules on Ru, Rh, Ir and NiAl, derived from measurements (three are those of functionals that match molecular beams, one of them RPBE), the mean absolute error was 0.41 eV (46% of the mean size) in rev-vdW-DF2, 0.50 (55%) in r²SCAN+rVV10, 0.35 (39%) in optB88-vdW and 0.16 (18%) in RPBE. On average rev-vdW-DF2 put the 7 from the gas 0.56 eV (77%) too low, the 5 splittings on the surface 0.29 eV (31%) too low and the 3 recombinations 0.28 eV (22%) too high. In rev-vdW-DF2, 29 differences between them of over 0.2 eV (0.87 on average) were 58% off, and 86% had the right sign. So rev-vdW-DF2 missed our pass mark (0.2 eV and 25%, with differences under 50% off and 85% right in sign). RPBE met it. Trends between faces are barely tested. No measured case had a halogen, a precursor or a large ligand, or was on Mo or a silicide.", "Against 9 binding energies of H, O and small molecules on Ru, Rh and Ir, derived from measurements, the mean absolute error was 0.33 eV (29% of the mean size) in rev-vdW-DF2, 0.49 (43%) in r²SCAN+rVV10, 0.33 (29%) in optB88-vdW and 0.29 (25%) in RPBE. In rev-vdW-DF2, all of them were too strong. RPBE's error is mostly that of NH₃ and two alkanes, which it binds too weakly or not at all. In rev-vdW-DF2, 7 differences between them of over 0.2 eV (0.61 on average) were 25% off, and 100% had the right sign. So rev-vdW-DF2 missed our pass mark (0.2 eV and 25%, with differences under 50% off and 85% right in sign). Trends between faces are barely tested. No measured case had a halogen, a precursor or a large ligand, or was on Mo or a compound."], "this_network": {"fragments": 79, "steps": {"with a saddle": 127, "with no saddle on their lowest proposed path": 3, "with an estimated top": 2, "dropped, since a fragment of theirs falls apart by itself": 1}, "layers": 18}, "how_steps_are_given": "Each functional's list is the reaction energy and the barrier (electronic, in eV), and log10 of the rate constant per second at 200, 300 and 400 °C. All are for the bare face, and count from reactants that lie apart, so crowding changes them. A rate is the constant times each reactant's coverage, and a landing's is for one site at its dose's pressure. The bonds and the prefactor are rev-vdW-DF2's, and the prefactor goes with the electronic barrier at 300 °C. The lists of fastest steps rank only scissions, chosen transfers and desorption, and not additions or most other reverse steps, which may be faster.", "cycle": {"simulation": "rev-vdW-DF2's at 325 °C", "outcome": "self-limited growth, off the film's composition, with solid TiN favoured; the precursor by itself deposits more if its residues can form TiC", "its last cycle's balance for each Ti atom, to two figures, without traces but with side reactions, which an endless supply of gas can make huge": "3.9 Ti(N(CH3)2)2Cl2(g) + 0.95 SiCl4(g) → 0.056 Ti5Si4(s) + 0.72 TiSi(s) + 2.8 TiCl4(g) + 0.14 TiCl3(g) + 7.8 CH3NCH2(g) + 0.081 C2H4(g) + 3.9 H2(g)", "route": "One closed route along that cycle's net flows, for one unit of TiSi. Others run beside it, so its net reaction needn't be the balance. On balance this route takes up no H2.", "net": {"reaction": "4 Ti(N(CH3)2)2Cl2(g) + SiCl4(g) → TiSi(s) + 3 TiCl4(g) + 8 CH3NCH2(g) + 4 H2(g)", "electronic energy, and free energy at 200, 300 and 400 °C with each gas at 1 bar, in eV": {"rev-vdW-DF2": [11.7, 3.68, 2.31, 0.94], "r²SCAN+rVV10": [13.03, 5.01, 3.65, 2.27], "optB88-vdW": [11.91, 3.9, 2.53, 1.15], "RPBE": [9.65, 1.63, 0.27, -1.11]}, "agreement": "The functionals agree on the sign at 300 °C, where they differ by up to 3.38 eV, or 154% of its mean size.", "by_other_methods": {"about": "Enthalpy at 298 K, partly from measurement. The gases and the solid's free atoms are in each method, in Gaussians, with rev-vdW-DF2's vibrations. The atoms condense by their elements' measured enthalpies of sublimation (CRC Handbook, 2000), and a compound forms from its elements in rev-vdW-DF2. It has no spin–orbit coupling, whose lowering of a heavy atom would put deposition further downhill. No rate or simulation uses it. Against the tabulated enthalpies of 12 reductions of gaseous halides and oxides by H₂, the mean absolute error was 0.46 eV (20% of the mean size) in ωB97M-V, 0.55 (23%) in ωB97M(2) and 0.35 (15%) in CCSD(T). So ωB97M-V missed our pass mark (0.5 eV and 15%). On the 26 reactions by which the slabs' methods were checked, the mean absolute error was 0.72 eV (21% of the mean size) in ωB97M-V, 0.85 (25%) in ωB97M(2) and 0.32 (9.4%) in CCSD(T). On the 3 that burn ligands, the mean absolute error was 1.68 eV (2.7% of the mean size) in ωB97M-V, 1.68 (2.7%) in ωB97M(2) and 0.32 (2.1%) in CCSD(T) (on the 1 that gave a value). No scored case had Rh or Ir.", "enthalpy_at_25_°C_eV": {"CCSD(T)": 11.2, "ωB97M-V": 10.55, "ωB97M(2)": 11.03}}}, "doses": [{"dose": "Ti(N(CH3)2)2Cl2", "sum": "4 Ti(N(CH3)2)2Cl2(g) + 4/5 Si* → 1/5 Ti5Si4(s) + 5/3 TiCl4(g) + 4/3 TiCl* + 8 CH3NCH2(g) + 4 H2(g)", "steps": [{"step": "Ti(N(CH3)2)2Cl2(g) → Ti(N(CH3)2)2Cl2*", "times": "4", "rev-vdW-DF2": [-1.69, 0.0, 3.7, 3.7, 3.7], "r²SCAN+rVV10": [-1.89, 0.0, 3.7, 3.7, 3.7], "optB88-vdW": [-1.66, 0.0, 3.7, 3.7, 3.7], "RPBE": [0.32, 0.32, -8.6, -7.8, -7.1]}, {"step": "Ti(N(CH3)2)2Cl2* → Ti(N(CH3)2)2Cl* + Cl*", "times": "4", "note": "Its lowest proposed path had no saddle. Any further barrier is the height of a pose on that path over the lowest one.", "rev-vdW-DF2": [-0.4, 10.8, 11.0, 11.2], "r²SCAN+rVV10": [-0.47, 0.03, 11.9, 11.9, 12.0], "optB88-vdW": [-0.37, 10.8, 11.0, 11.2], "RPBE": [-0.34, 0.27, 9.3, 9.8, 10.2], "log10_prefactor": 12.2}, {"step": "Ti(N(CH3)2)2Cl* → Ti(N(CH3)2)Cl* + N(CH3)2*", "times": "4", "rev-vdW-DF2": [-0.55, 0.1, 12.1, 12.3, 12.4], "r²SCAN+rVV10": [-0.56, 0.1, 12.0, 12.2, 12.3], "optB88-vdW": [-0.48, 0.1, 12.0, 12.2, 12.3], "RPBE": [-0.43, 0.02, 12.8, 12.9, 12.9], "bonds_at_the_saddle": "Ti–N 2.88 Å", "log10_prefactor": 13.1}, {"step": "Ti(N(CH3)2)Cl* → Ti(N(CH3)2)* + Cl*", "times": "8", "rev-vdW-DF2": [0.22, 0.81, 5.2, 6.7, 7.7], "r²SCAN+rVV10": [0.25, 0.78, 5.6, 7.0, 8.0], "optB88-vdW": [0.25, 0.8, 5.4, 6.8, 7.8], "RPBE": [-0.03, 0.37, 10.0, 10.6, 11.1], "bonds_at_the_saddle": "Ti–Cl 3.12 Å", "log10_prefactor": 13.9}, {"step": "Ti(N(CH3)2)* → Ti(CH3NCH2)* + H*", "times": "8", "rev-vdW-DF2": [0.18, 0.99, 3.2, 4.8, 5.9], "r²SCAN+rVV10": [0.11, 1.05, 2.6, 4.3, 5.5], "optB88-vdW": [0.24, 1.05, 2.6, 4.3, 5.5], "RPBE": [0.33, 1.19, 1.1, 3.1, 4.5], "bonds_at_the_saddle": "C–H 1.79 Å", "log10_prefactor": 13.5}, {"step": "Ti(CH3NCH2)* → Ti* + CH3NCH2*", "times": "8", "rev-vdW-DF2": [0.4, 1.19, -0.5, 1.7, 3.2], "r²SCAN+rVV10": [0.37, 1.26, -1.2, 1.1, 2.8], "optB88-vdW": [0.44, 1.19, -0.5, 1.7, 3.2], "RPBE": [0.78, 1.58, -4.7, -1.7, 0.3], "bonds_at_the_saddle": "Ti–N 2.53 Å", "log10_prefactor": 12.2}, {"step": "CH3NCH2* → CH3NCH2(g)", "times": "8", "rev-vdW-DF2": [1.69, 1.69, 0.9, 3.8, 5.9], "r²SCAN+rVV10": [1.88, 1.88, -1.1, 2.2, 4.5], "optB88-vdW": [1.67, 1.67, 1.1, 4.0, 6.1], "RPBE": [0.7, 0.7, 11.4, 12.5, 13.1], "log10_prefactor": 18.7}, {"step": "Ti* + Cl* → TiCl*", "times": "7", "rev-vdW-DF2": [-0.67, 0.54, 7.0, 8.0, 8.7], "r²SCAN+rVV10": [-0.66, 0.69, 5.4, 6.7, 7.6], "optB88-vdW": [-0.74, 0.46, 7.9, 8.7, 9.3], "RPBE": [-0.89, 0.64, 5.9, 7.1, 7.9], "bonds_at_the_saddle": "Ti–Cl 2.95 Å", "log10_prefactor": 12.8}, {"step": "TiCl* + N(CH3)2* → Ti(N(CH3)2)Cl*", "times": "4", "rev-vdW-DF2": [0.22, 0.51, 8.1, 9.0, 9.7], "r²SCAN+rVV10": [0.21, 0.52, 7.9, 8.9, 9.6], "optB88-vdW": [0.2, 0.47, 8.6, 9.4, 10.0], "RPBE": [0.23, 0.23, 10.8, 11.3, 11.7], "bonds_at_the_saddle": "Ti–N 3.05 Å", "log10_prefactor": 13.5}, {"step": "TiCl* + Cl* → TiCl2*", "times": "5/3", "rev-vdW-DF2": [0.32, 0.61, 6.3, 7.5, 8.2], "r²SCAN+rVV10": [0.4, 0.54, 7.1, 8.1, 8.8], "optB88-vdW": [0.3, 0.57, 6.8, 7.8, 8.6], "RPBE": [0.35, 0.37, 8.9, 9.6, 10.1], "bonds_at_the_saddle": "Ti–Cl 3.16 Å", "log10_prefactor": 12.8}, {"step": "TiCl2* + Cl* → TiCl3*", "times": "5/3", "rev-vdW-DF2": [0.18, 0.63, 5.9, 7.1, 7.9], "r²SCAN+rVV10": [0.18, 0.71, 5.0, 6.3, 7.3], "optB88-vdW": [0.02, 0.45, 7.8, 8.6, 9.2], "RPBE": [0.4, 0.49, 7.4, 8.3, 9.0], "bonds_at_the_saddle": "Ti–Cl 3.35 Å", "log10_prefactor": 12.6}, {"step": "TiCl3* + Cl* → TiCl4*", "times": "5/3", "rev-vdW-DF2": [1.39, 1.39, -0.5, 2.0, 3.7], "r²SCAN+rVV10": [1.55, 1.55, -1.8, 0.9, 2.8], "optB88-vdW": [1.29, 1.31, -0.1, 2.3, 4.0], "RPBE": [0.34, 0.88, 4.5, 6.1, 7.2], "bonds_at_the_saddle": "Ti–Cl 2.37 Å", "log10_prefactor": 14.3}, {"step": "TiCl4* → TiCl4(g)", "times": "5/3", "rev-vdW-DF2": [0.44, 0.44, 11.6, 12.2, 12.6], "r²SCAN+rVV10": [0.45, 0.45, 11.5, 12.1, 12.5], "optB88-vdW": [0.56, 0.56, 10.3, 11.2, 11.7], "RPBE": [-0.24, 0.0, 13.0, 13.1, 13.1], "log10_prefactor": 16.1}, {"step": "2 H* → H2*", "times": "4", "note": "Its top is the highest of several saddles.", "rev-vdW-DF2": [0.77, 0.95, 3.6, 5.5, 6.8], "r²SCAN+rVV10": [0.99, 1.16, 1.5, 3.7, 5.3], "optB88-vdW": [0.72, 0.92, 4.0, 5.9, 7.1], "RPBE": [0.57, 0.84, 4.9, 6.5, 7.7], "bonds_at_the_saddle": "H–H 0.77 Å", "log10_prefactor": 13.9}, {"step": "H2* → H2(g)", "times": "4", "rev-vdW-DF2": [0.05, 0.05, 11.1, 11.0, 11.0], "r²SCAN+rVV10": [0.04, 0.04, 11.2, 11.1, 11.0], "optB88-vdW": [0.06, 0.06, 11.0, 10.9, 10.9], "RPBE": [-0.01, 0.0, 11.7, 11.5, 11.4], "log10_prefactor": 11.5}, {"step": "Ti* → Ti(s)", "reaction_energy_eV": {"rev-vdW-DF2": 0.47, "r²SCAN+rVV10": 0.6, "optB88-vdW": 0.43, "RPBE": 0.49}}, {"step": "1/2 Ti(s) + Si* → 1/2 TiSi2(s)", "times": "2", "reaction_energy_eV": {"rev-vdW-DF2": -0.81, "r²SCAN+rVV10": -0.82, "optB88-vdW": -0.71, "RPBE": -0.78}}, {"step": "5/6 TiSi2(s) → 1/6 Ti5Si4(s) + Si*", "times": "6/5", "reaction_energy_eV": {"rev-vdW-DF2": 0.17, "r²SCAN+rVV10": 0.1, "optB88-vdW": 0.05, "RPBE": 0.15}}]}, {"dose": "SiCl4", "sum": "1/5 Ti5Si4(s) + 4/3 TiCl* + SiCl4(g) → TiSi(s) + 4/3 TiCl4(g) + 4/5 Si*", "steps": [{"step": "SiCl4(g) → SiCl4*", "rev-vdW-DF2": [-0.35, 0.0, 4.8, 4.8, 4.6], "r²SCAN+rVV10": [-0.36, 0.0, 4.8, 4.8, 4.6], "optB88-vdW": [-0.46, 0.0, 4.8, 4.8, 4.7], "RPBE": [0.19, 0.19, -0.5, 0.0, 0.5]}, {"step": "SiCl4* → SiCl3* + Cl*", "note": "Its top is the highest of several saddles.", "rev-vdW-DF2": [-1.21, 0.52, 6.8, 7.8, 8.4], "r²SCAN+rVV10": [-1.3, 0.63, 5.7, 6.8, 7.6], "optB88-vdW": [-1.15, 0.56, 6.4, 7.5, 8.2], "RPBE": [-0.62, 0.99, 1.8, 3.6, 4.9], "bonds_at_the_saddle": "Cl–Si 2.14 Å", "log10_prefactor": 12.4}, {"step": "SiCl3* → SiCl2* + Cl*", "rev-vdW-DF2": [-0.6, 0.35, 8.8, 9.5, 9.9], "r²SCAN+rVV10": [-0.65, 0.55, 6.8, 7.8, 8.5], "optB88-vdW": [-0.5, 0.42, 8.1, 8.8, 9.4], "RPBE": [-0.47, 0.42, 8.1, 8.9, 9.4], "bonds_at_the_saddle": "Cl–Si 2.39 Å", "log10_prefactor": 12.6}, {"step": "SiCl2* → SiCl* + Cl*", "rev-vdW-DF2": [-0.72, 0.4, 8.2, 9.0, 9.5], "r²SCAN+rVV10": [-0.73, 0.6, 6.2, 7.3, 8.0], "optB88-vdW": [-0.6, 0.45, 7.7, 8.5, 9.1], "RPBE": [-0.56, 0.66, 5.4, 6.7, 7.5], "bonds_at_the_saddle": "Si–Cl 2.38 Å", "log10_prefactor": 12.5}, {"step": "SiCl* → Cl* + Si*", "rev-vdW-DF2": [-0.18, 0.71, 5.0, 6.3, 7.2], "r²SCAN+rVV10": [-0.22, 0.82, 3.9, 5.4, 6.4], "optB88-vdW": [-0.23, 0.74, 4.7, 6.0, 7.0], "RPBE": [0.05, 0.78, 4.3, 5.7, 6.7], "bonds_at_the_saddle": "Si–Cl 2.57 Å", "log10_prefactor": 12.6}, {"step": "Ti5Si4(s) + Si* → 5 TiSi(s)", "times": "1/5", "reaction_energy_eV": {"rev-vdW-DF2": -0.54, "r²SCAN+rVV10": -0.6, "optB88-vdW": -0.45, "RPBE": -0.51}}, {"step": "TiCl* + Cl* → TiCl2*", "times": "4/3", "values": "as above"}, {"step": "TiCl2* + Cl* → TiCl3*", "times": "4/3", "values": "as above"}, {"step": "TiCl3* + Cl* → TiCl4*", "times": "4/3", "values": "as above"}, {"step": "TiCl4* → TiCl4(g)", "times": "4/3", "values": "as above"}]}]}, "competing_reactions": {"fastest_steps_of_each_reactant_and_ligand": {"Ti(N(CH3)2)2Cl2*": [{"step": "Ti(N(CH3)2)2Cl2* → Ti(N(CH3)2)2Cl* + Cl*", "values": "as above"}, {"step": "Ti(N(CH3)2)2Cl2* → Ti(N(CH3)2)Cl2* + N(CH3)2*", "rev-vdW-DF2": [-0.36, 0.43, 8.3, 9.1, 9.7], "r²SCAN+rVV10": [-0.37, 0.46, 7.9, 8.8, 9.4], "optB88-vdW": [-0.39, 0.38, 8.8, 9.5, 10.0], "RPBE": [-0.53, 0.41, 8.5, 9.3, 9.8], "bonds_at_the_saddle": "Ti–N 3.33 Å", "log10_prefactor": 12.9}, {"step": "Ti(N(CH3)2)2Cl2* + Si* → Ti(N(CH3)2)2Cl* + SiCl*", "rev-vdW-DF2": [-0.22, 0.52, 6.4, 7.3, 8.0], "r²SCAN+rVV10": [-0.25, 0.61, 5.5, 6.6, 7.4], "optB88-vdW": [-0.14, 0.58, 5.8, 6.9, 7.6], "RPBE": [-0.39, 0.55, 6.2, 7.2, 7.9], "bonds_at_the_saddle": "Ti–Cl 2.37 Å, Cl–Si 2.78 Å", "log10_prefactor": 12.0}, {"step": "Ti(N(CH3)2)2Cl2* → Ti(N(CH3)2)2Cl2(g)", "rev-vdW-DF2": [1.69, 1.69, 4.0, 6.9, 8.9], "r²SCAN+rVV10": [1.89, 1.89, 1.8, 5.1, 7.4], "optB88-vdW": [1.66, 1.66, 4.2, 7.1, 9.1], "RPBE": [-0.32, 0.0, 13.0, 13.1, 13.1], "log10_prefactor": 21.7}], "SiCl4*": [{"step": "SiCl4* → SiCl4(g)", "rev-vdW-DF2": [0.35, 0.35, 12.5, 13.0, 13.1], "r²SCAN+rVV10": [0.36, 0.36, 12.5, 12.9, 13.1], "optB88-vdW": [0.46, 0.46, 11.4, 12.1, 12.5], "RPBE": [-0.19, 0.0, 13.0, 13.1, 13.1], "log10_prefactor": 16.1}, {"step": "SiCl4* → SiCl3* + Cl*", "values": "as above"}], "H2*": [{"step": "H2* → H2(g)", "values": "as above"}, {"step": "H2* → 2 H*", "note": "Its top is the highest of several saddles.", "rev-vdW-DF2": [-0.77, 0.18, 8.2, 8.5, 8.7], "r²SCAN+rVV10": [-0.99, 0.16, 8.4, 8.7, 8.9], "optB88-vdW": [-0.72, 0.2, 8.0, 8.4, 8.6], "RPBE": [-0.57, 0.27, 7.2, 7.7, 8.1], "bonds_at_the_saddle": "H–H 0.77 Å", "log10_prefactor": 10.1}, {"step": "H2* + Cl* → HCl* + H*", "rev-vdW-DF2": [0.89, 1.4, -4.9, -2.3, -0.6], "r²SCAN+rVV10": [0.87, 1.47, -5.5, -2.9, -1.0], "optB88-vdW": [0.91, 1.44, -5.2, -2.6, -0.8], "RPBE": [0.74, 1.49, -5.7, -3.0, -1.2], "bonds_at_the_saddle": "H–H 0.86 Å, H–Cl 1.77 Å", "log10_prefactor": 10.0}], "N(CH3)2*": [{"step": "N(CH3)2* → CH3NCH2* + H*", "rev-vdW-DF2": [0.35, 1.37, -0.1, 2.2, 3.8], "r²SCAN+rVV10": [0.28, 1.45, -0.9, 1.5, 3.2], "optB88-vdW": [0.37, 1.43, -0.6, 1.8, 3.4], "RPBE": [0.43, 1.5, -1.4, 1.1, 2.9], "bonds_at_the_saddle": "C–H 1.55 Å", "log10_prefactor": 14.3}]}, "the_precursor_alone": {"about": "One dose and purge of the precursor on the clean face at 400 °C, in rev-vdW-DF2's simulation.", "gases_given_off_less_taken_up_per_nm2": {"H2(g)": 6.6, "CH3NCH2(g)": 6.5, "Ti(N(CH3)2)2Cl2(g)": -3.8, "TiCl4(g)": 1.6, "TiCl3(g)": 0.18}, "left_on_each_nm2": {"Si*": 3.5, "C*": 2.3, "N*": 1.1, "TiCl*": 0.43}, "one_of_its_routes": "1/2 TiSi2(s) + Ti(N(CH3)2)2Cl2(g) → TiSi(s) + 1/2 TiCl4(g) + 2 CH3NCH2(g) + H2(g)", "steps": [{"step": "Ti(N(CH3)2)2Cl2(g) → Ti(N(CH3)2)2Cl2*", "values": "as above"}, {"step": "Ti(N(CH3)2)2Cl2* → Ti(N(CH3)2)2Cl* + Cl*", "values": "as above"}, {"step": "Ti(N(CH3)2)2Cl* → Ti(N(CH3)2)Cl* + N(CH3)2*", "values": "as above"}, {"step": "Ti(N(CH3)2)Cl* → Ti(N(CH3)2)* + Cl*", "values": "as above"}, {"step": "Ti(N(CH3)2)* → Ti(CH3NCH2)* + H*", "values": "as above"}, {"step": "Ti(CH3NCH2)* → Ti* + CH3NCH2*", "values": "as above"}, {"step": "N(CH3)2* → CH3NCH2* + H*", "values": "as above"}, {"step": "CH3NCH2* → CH3NCH2(g)", "times": "2", "values": "as above"}, {"step": "Ti* + Cl* → TiCl*", "times": "1/2", "values": "as above"}, {"step": "TiCl* + Cl* → TiCl2*", "times": "1/2", "values": "as above"}, {"step": "TiCl2* + Cl* → TiCl3*", "times": "1/2", "values": "as above"}, {"step": "TiCl3* + Cl* → TiCl4*", "times": "1/2", "values": "as above"}, {"step": "TiCl4* → TiCl4(g)", "times": "1/2", "values": "as above"}, {"step": "2 H* → H2*", "values": "as above"}, {"step": "H2* → H2(g)", "values": "as above"}, {"step": "Ti* → Ti(s)", "times": "1/2", "values": "as above"}, {"step": "TiSi2(s) → TiSi(s) + Si*", "reaction_energy_eV": {"rev-vdW-DF2": 0.1, "r²SCAN+rVV10": 0.0, "optB88-vdW": -0.03, "RPBE": 0.07}}, {"step": "1/2 Ti(s) + Si* → 1/2 TiSi2(s)", "values": "as above"}]}, "by_thermodynamics": {"about": "Each reactant's most favourable overall reaction by itself or with the film, whatever its rate, among the calculated solids and this network's gases, by rev-vdW-DF2's free energy at 300 °C.", "Ti(N(CH3)2)2Cl2": {"reaction": "11/6 TiSi2(s) + Ti(N(CH3)2)2Cl2(g) → 11/3 SiC(s) + 1/3 TiC(s) + 2 TiN(s) + 1/2 TiCl4(g) + 6 H2(g)", "electronic energy, and free energy at 200, 300 and 400 °C with each gas at 1 bar, in eV": {"rev-vdW-DF2": [-4.0, -7.86, -8.39, -8.93], "r²SCAN+rVV10": [-4.29, -8.15, -8.68, -9.22], "optB88-vdW": [-4.66, -8.53, -9.05, -9.59], "RPBE": [-1.67, -5.54, -6.07, -6.61]}, "agreement": "The functionals agree on the sign at 300 °C, where they differ by up to 2.98 eV, or 37% of its mean size."}, "SiCl4": {"reaction": "TiSi2(s) + SiCl4(g) → 3 Si(s) + TiCl4(g)", "electronic energy, and free energy at 200, 300 and 400 °C with each gas at 1 bar, in eV": {"rev-vdW-DF2": [-0.27, -0.35, -0.36, -0.38], "r²SCAN+rVV10": [-0.23, -0.3, -0.32, -0.34], "optB88-vdW": [-0.7, -0.78, -0.79, -0.81], "RPBE": [-0.36, -0.43, -0.45, -0.47]}, "agreement": "The functionals agree on the sign at 300 °C, where they differ by up to 0.47 eV, or 98% of its mean size."}, "H2": "none"}, "decomposition_in_the_gas": {"method": "Single points in Gaussian bases in our DFT code, on PBE0-D3(BJ) structures, for the single steps that a search with the learned potential OrbMol-v2 found likeliest. Saddles have transition-state theory's rates, and bonds that break without one a ceiling, from rejoining at every collision. The rates are for 10 Pa of the vapour in 100 Pa of N2, and are forward ones alone, so less is lost where the products rejoin. Surfaces, chains and routes of several steps aren't counted, and can be far faster. Against 5 measured rates of silanes' and aluminium alkyls' eliminations at high pressure, the rates were off by a mean factor of 18.1 in ωB97M-V, 19.8 in PBE0-D3(BJ) and 86.0 in r²SCAN-D4. As free-energy barriers, in ωB97M-V, 8 differences between them of over 0.2 eV (0.68 on average) were 29% off, and 100% had the right sign. So ωB97M-V missed our pass mark (tenfold, with differences under 50% off and 85% right in sign). No transition metal's rate was checked, nor the slowing at low pressure. These rates aren't in the simulation.", "Ti(N(CH3)2)2Cl2": {"fastest_at_400_°C": "Ti(N(CH3)2)2Cl2 → Ti(CH3NCH2)Cl2 + HN(CH3)2", "log10 of the calculated channels' forward rate per second at 200, 300 and 400 °C": {"ωB97M-V": [-5.5, -2.4, -0.1], "PBE0-D3(BJ)": [-4.7, -1.2, 0.9], "r²SCAN-D4": [-6.1, -1.7, 0.5], "ωB97M(2)": [-5.4, -2.3, -0.1], "CCSD(T)": [-5.7, -2.2, 0.0]}}, "SiCl4": {"fastest_at_400_°C": "SiCl4 → SiCl3 + Cl", "log10 of a ceiling on the calculated channels' forward rate per second at 200, 300 and 400 °C": {"ωB97M-V": [-33.7, -25.2, -19.3], "PBE0-D3(BJ)": [-31.8, -23.6, -18.0], "r²SCAN-D4": [-31.6, -23.5, -17.9], "ωB97M(2)": [-33.3, -24.9, -19.1], "CCSD(T)": [-32.7, -24.4, -18.6]}}, "H2": {"fastest_at_400_°C": "H2 → 2 H", "log10 of a ceiling on the calculated channels' forward rate per second at 200, 300 and 400 °C": {"ωB97M-V": [-39.8, -31.6, -25.8], "PBE0-D3(BJ)": [-38.0, -30.1, -24.5], "r²SCAN-D4": [-39.4, -31.3, -25.6], "ωB97M(2)": [-39.8, -31.6, -25.8], "CCSD(T)": [-40.2, -31.9, -26.1]}}}}, "simulated_growth": {"about": "Simulated every 25 °C. Growth is the metal's atoms a nm² in the last cycle, and counts from 0.15. It's unlimited, as in chemical vapour deposition, if it's over 30 or if a dose of the precursor by itself still deposits over a quarter as much after 200 to 1,900 s of it, on the shared steps, which lack any traps or routes that this cycle's add. That deposit may then still be changing, by tenfold or more. What one reactant deposits otherwise is named at about that share, and etching is a net loss of the metal. Such rates assume an endless supply of gas. Self-limited growth needn't be saturated, since the cycle may clear the residues that stop a reactant by itself. A window is where growth is self-limited, the metal's share of the deposit is within 9 at.% of the film's, the precursor doesn't go on depositing with its residues, and no foreign solid is named. One is named only if it's favoured at the end of every dose (in unlimited growth, of the precursor's), among the elements and the incomplete set of compounds, nearly all binary, that were calculated. The face also has to hold over one atom a nm² of each of its foreign elements, even if only in whole ligands, so a solid may be favoured within a window too. Of several, the one that gains most for each of its atoms is named, though another may be more stable. All four functionals put every checked deposition from a halide, a carbonyl or RuO4 too far uphill, by about half of its enthalpy's mean size, so a lack of growth, or etching, may be false even where they agree.", "doubt": "Any metal from the precursor by itself grows at this compound face's rates, though it would soon cover the face, so such growth may be false. The precursor's carbon has no sink in the model's main runs, so any that stays shuts the face, and limits the growth by assumption. A lack of deposition by the precursor alone, or a window's upper end, is therefore no sign that it's stable. In the other limit, if its carbon can also become graphite with no barrier, which may be too easy, the precursor alone first goes on depositing at 175 °C in rev-vdW-DF2. Only bare C atoms and chains become graphite, so any other fragments can jam the face, and delay that by over 100 K.", "rev-vdW-DF2": {"outcomes": {"50 to 225 °C": "no growth of TiSi2, with solid TiN favoured", "250 °C": "self-limited growth, off the film's composition, with solid TiN favoured", "275 to 375 °C": "self-limited growth, off the film's composition, with solid TiN favoured; the precursor by itself deposits more if its residues can form TiC", "400 °C": "no growth of TiSi2, with solid TiN favoured; the precursor by itself deposits more if its residues can form TiC", "425 to 650 °C": "no growth of TiSi2, with solid TiC favoured; the precursor by itself deposits more if its residues can form TiC"}, "°C": [100, 150, 200, 250, 300, 350, 400], "Ti in a cycle": [0, 0.017, 0.054, 0.16, 0.28, 0.25, 0.14], "Si in a cycle": [0, 0.012, 0.042, 0.15, 0.27, 0.24], "Ti from the precursor alone, with no sink for its carbon": [0, 0.03, 0.018, 0.011, 0.006, 0.0079, 0.0077], "the same if its residues can form solids": [0, 0.03, 0.015, 0.06, 0.38, 4.2, 14], "Ti from the precursor alone, if its residues can form solids, and its carbon graphite, with no barrier": [0, 0.057, 0.075, 0.14, 0.98, 10, 40], "still_changing_in_the_last_cycle": "150 to 350 and 475 to 500 °C", "earlier_cycles_that_did_grow_where_the_last_doesn't,_if_ten_or_more": {"175 °C": 15, "200 °C": 10, "225 °C": 24}, "C left in broken ligands by its first dose": [8.8, 7.8, 6.6, 4.4, 2.3, 2.3, 2.3], "at_225_°C_where_the_cycles_give_no_growth": {"left_on_each_nm2": {"N*": 3.5, "TiCl*": 1.2, "Si*": 0.77, "C*": 0.073}}}, "r²SCAN+rVV10": {"outcomes": {"50 to 300 °C": "no growth of TiSi2, with solid TiN favoured", "325 to 350 °C": "no growth of TiSi2, with solid TiN favoured; the precursor by itself deposits more if its residues can form TiC", "375 to 475 °C": "self-limited growth, off the film's composition, with solid TiN favoured; the precursor by itself deposits more if its residues can form TiC", "500 to 525 °C": "self-limited growth, off the film's composition, with solid TiC favoured; the precursor by itself deposits more if its residues can form TiC", "550 to 650 °C": "no growth of TiSi2, with solid TiC favoured; the precursor by itself deposits more if its residues can form TiC"}, "°C": [100, 150, 200, 250, 300, 350, 400], "Ti in a cycle": [0, 0.012, 0.022, 0.0085, 0.028, 0.1, 0.37], "Si in a cycle": [0, 0, 0, 0.0068, 0.022, 0.083, 0.3], "Ti from the precursor alone, with no sink for its carbon": [0, 0, 0.025, 0, 0, 0, 0.0097], "the same if its residues can form solids": [0, 0, 0.025, 0.043, 0.12, 0.56, 4.9], "Ti from the precursor alone, if its residues can form solids, and its carbon graphite, with no barrier": [0, 0, 0.074, 0, 0.36, 2.1, 12], "still_changing_in_the_last_cycle": "175 to 225 and 550 °C", "earlier_cycles_that_did_grow_where_the_last_doesn't,_if_ten_or_more": {"200 °C": 15, "225 °C": 13, "250 °C": 12, "275 °C": 26, "300 °C": 16, "325 °C": 10, "350 °C": 10}, "C left in broken ligands by its first dose": [5.7, 9.2, 8.6, 5.2, 2.6, 2.3, 2.3], "at_350_°C_where_the_cycles_give_no_growth": {"left_on_each_nm2": {"TiCl*": 4.2, "N*": 1.5, "Ti*": 0.083}, "most_limiting_step": "SiCl4* → SiCl3* + Cl*, in the dose and purge of SiCl4. Its barrier on the bare face is 0.63 eV. Made ten times faster both ways, it raises the growth a few cycles later from 0.1 to 0.95, the most of 15 tried that pile up no residue. Over the last 20 of 200 more cycles the mean growth is 0.45 with that haste, and 0.1 without."}}, "optB88-vdW": {"outcomes": {"50 to 250 °C": "no growth of TiSi2, with solid TiN favoured", "275 to 400 °C": "self-limited growth, off the film's composition, with solid TiN favoured; the precursor by itself deposits more if its residues can form TiC", "425 °C": "no growth of TiSi2, with solid TiN favoured; the precursor by itself deposits more if its residues can form TiC", "450 to 650 °C": "no growth of TiSi2, with solid TiC favoured; the precursor by itself deposits more if its residues can form TiC"}, "°C": [100, 150, 200, 250, 300, 350, 400], "Ti in a cycle": [0, 0.031, 0.041, 0.11, 0.29, 0.23, 0.16], "Si in a cycle": [0, 0.026, 0.039, 0.1, 0.26, 0.21, 0.15], "Ti from the precursor alone, with no sink for its carbon": [0, 0.02, 0.015, 0, 0.023, 0.02, 0.011], "the same if its residues can form solids": [0, 0.024, 0.022, 0.051, 0.93, 4.8, 22], "Ti from the precursor alone, if its residues can form solids, and its carbon graphite, with no barrier": [0, 0.027, 0.014, 0.15, 2.1, 12, 57], "still_changing_in_the_last_cycle": "525 to 575 °C", "earlier_cycles_that_did_grow_where_the_last_doesn't,_if_ten_or_more": {"150 °C": 10}, "C left in broken ligands by its first dose": [6.9, 7.3, 5.6, 5.2, 2.4, 2.3, 2.3], "at_250_°C_where_the_cycles_give_no_growth": {"left_on_each_nm2": {"Si*": 3.7, "N*": 2.1, "C*": 1.1, "TiCl*": 0.93}, "most_limiting_step": "Ti(CH3NCH2)* → Ti* + CH3NCH2*, in the dose and purge of Ti(N(CH3)2)2Cl2. Its barrier on the bare face is 1.19 eV. Made ten times faster both ways, it raises the growth a few cycles later from 0.11 to 0.24, the most of 21 tried that pile up no residue. Over the last 20 of 200 more cycles the mean growth is 0.21 with that haste, and 0.099 without. It makes a bare adatom, which real growth may not need."}}, "RPBE": {"outcomes": {"50 to 650 °C": "no growth of TiSi2"}, "°C": [100, 150, 200, 250, 300, 350, 400], "Ti in a cycle": [0, 0, 0, 0, 0, 0, 0], "Si in a cycle": [0, 0, 0, 0, 0, 0, 0], "Ti from the precursor alone, with no sink for its carbon": [0, 0, 0, 0, 0, 0, 0], "Ti from the precursor alone, if its residues can form solids, and its carbon graphite, with no barrier": [0, 0, 0, 0, 0, 0, 0], "C left in broken ligands by its first dose": [0, 0, 0, 0, 0, 0, 0], "at_400_°C_where_the_cycles_give_no_growth": {"left_on_each_nm2": {"Si*": 3.8}}}, "rev-vdW-DF2, if every adsorbate crowds every other": {"50 to 100 °C": "no growth of TiSi2, with solid TiN favoured", "125 °C": "no growth of TiSi2, with solid TiC favoured", "150 to 250 °C": "no growth of TiSi2, with solid TiN favoured", "275 to 450 °C": "no growth of TiSi2", "475 to 500 °C": "no growth of TiSi2, with solid TiC favoured", "525 °C": "no growth of TiSi2, with solid TiC favoured; the precursor by itself deposits more if its residues can form TiC", "550 to 600 °C": "self-limited growth, off the film's composition, with solid TiC favoured; the precursor by itself deposits more if its residues can form TiC", "625 to 650 °C": "no growth of TiSi2; the precursor by itself deposits more if its residues can form TiC"}, "rev-vdW-DF2, if a metal atom can join or leave the film with one halogen, as at a kink": {"50 to 225 °C": "no growth of TiSi2, with solid TiN favoured", "250 °C": "self-limited growth, off the film's composition, with solid TiN favoured", "275 to 375 °C": "self-limited growth, off the film's composition, with solid TiN favoured; the precursor by itself deposits more if its residues can form TiC", "400 °C": "no growth of TiSi2, with solid TiN favoured; the precursor by itself deposits more if its residues can form TiC", "425 to 650 °C": "no growth of TiSi2, with solid TiC favoured; the precursor by itself deposits more if its residues can form TiC"}}, "one_simulated_cycle": {"about": "Cycle 100 of rev-vdW-DF2's simulation at 325 °C, on each nm². Only the largest amounts are given.", "doses": [{"dose": "Ti(N(CH3)2)2Cl2", "gases_given_off_less_taken_up": {"CH3NCH2(g)": 2.4, "H2(g)": 1.2, "Ti(N(CH3)2)2Cl2(g)": -1.2, "TiCl4(g)": 0.54, "TiCl3(g)": 0.021}, "left_after_its_purge": {"Si*": 3.3, "N*": 3.0, "C*": 0.6, "TiCl*": 0.57}, "change_in_solids": {"Ti5Si4(s)": 0.1, "TiSi(s)": -0.063}}, {"dose": "SiCl4", "gases_given_off_less_taken_up": {"TiCl4(g)": 0.3, "SiCl4(g)": -0.29, "TiCl3(g)": 0.018}, "left_after_its_purge": {"Si*": 3.7, "N*": 3.0, "C*": 0.6, "TiCl*": 0.45}, "change_in_solids": {"TiSi(s)": 0.43}}, {"dose": "H2", "gases_given_off_less_taken_up": {"H2(g)": -0.056, "C2H4(g)": 0.025, "TiCl4(g)": 0.013, "HCl(g)": 0.012}, "left_after_its_purge": {"Si*": 3.7, "N*": 3.0, "C*": 0.55, "TiCl*": 0.38}, "change_in_solids": {"TiSi(s)": -0.15, "Ti5Si4(s)": 0.041}}], "atoms_still_piling_up_in_each_cycle": {"N": 0.019}}, "simulated_window_up_to_400_°C": {"rev-vdW-DF2": "none", "r²SCAN+rVV10": "none", "optB88-vdW": "none", "RPBE": "none", "agreement": "No functional has one.", "rev-vdW-DF2, if every adsorbate crowds every other": "none", "rev-vdW-DF2, if a metal atom can join or leave the film with one halogen, as at a kink": "none", "self-limited growth, without the window's other conditions": {"rev-vdW-DF2": "250 to 375 °C", "r²SCAN+rVV10": "375 to 400 °C", "optB88-vdW": "275 to 400 °C", "RPBE": "none"}}}